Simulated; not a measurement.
{"subject": "β-Ga₂O₃ with Nb on 8.33% of the Ga sites (3.2×10²¹ cm⁻³)", "series": ["Dopants on 8.33% of the Ga sites of β-Ga₂O₃ (3.2×10²¹ cm⁻³)", "Nb on Ga in β-Ga₂O₃"], "host": {"name": "β-Ga₂O₃", "space_group": "C2/m", "conventional_vectors_ang": {"a": [12.256, 0.0, 0.005], "b": [0.0, 3.04, 0.0], "c": [-1.389, 0.0, 5.641]}, "about": "Its lattice was relaxed beforehand in our DFT code, with r²SCAN.", "conduction_edge_at": "Γ", "valence_edge_at": "a point 0.70 Å⁻¹ from Γ"}, "cell": {"about": "One neutral dopant in a periodic cell with the undoped lattice, so the dopants form an ordered array, all of them substitutional, with no pairs, clusters or compensating defects. It doesn't show whether so much can be dissolved, or how much of it would be active in a real sample. In particular, one neutral dopant can't form a negative DX centre by taking another's electron.", "formula": "Ga11O18Nb", "nearest_dopants_apart_ang": 5.8, "vectors_ang": [[-1.389, 0.0, 5.641], [6.128, 4.56, 0.002], [-6.128, 4.56, -0.002]]}, "structure": {"method": "r²SCAN in VASP 6.6.1 (our patched build), on a k-mesh of 4×4×4, shifted off Γ, with our own optimiser. PBEsol first relaxed 12 starts with no symmetry in a cell of 60 atoms: the dopant on each of the 2 distinct sites, and on the best one or two, with its neighbours moved out or in, with a bond broken in either of two ways, and shaken. r²SCAN then relaxed the lowest few there, each with the symmetry that it nearly had, and the best once more with no symmetry and a bond stretched. That search was repeated in a cell of 30 atoms, where free electrons cost more, and its best form, if new, was tried too. The lowest, and up to five others that might be lower at this concentration, were then relaxed in this cell. A form with less symmetry is taken only if it's lower by about 0.03 eV. In r²SCAN, a dopant whose valence differs from the replaced atom's began with a moment, and unless one is given lost it, or was lower without it. A hybrid's own relaxation, which wasn't run, might trap a carrier that this leaves free. On a k-mesh of 6×6×6, shifted off Γ, the best form's forces were large, so it was relaxed again there. The other forms' energies are from before that, on the first mesh.", "known_error": "The search can miss a lower form for a dopant with two or more spare electrons. ", "site": "Ga 4i, beside 6 O", "point_group": "m", "keeps_the_site's_symmetry": true, "dopant's_move_ang": 0.04, "bonds_ang": ["O 2.016", "O 2.078", "O 2.078", "O 2.111", "O 2.170", "O 2.170"], "moment_bohr_magnetons": 1.82, "the_replaced_atom's_bonds_ang": ["O 1.938", "O 1.945", "O 1.945", "O 2.012", "O 2.073", "O 2.073"], "atoms_near_the_dopant_ang": ["Nb 0.000 0.000 0.000", "O 1.994 0.000 0.300", "O -0.466 1.650 1.174", "O -0.466 -1.650 1.174", "O -1.965 0.000 -0.773", "O 0.142 -1.618 -1.438", "O 0.142 1.618 -1.438"], "other_forms": [{"energy_over_it_eV": 0.95, "site": "Ga 4i, beside 4 O", "point_group": "m", "keeps_the_site's_symmetry": true, "dopant's_move_ang": 0.27, "bonds_ang": ["O 1.881", "O 1.931", "O 2.026", "O 2.026"], "moment_bohr_magnetons": 1.63}]}, "lattice_strain": {"method": "r²SCAN in VASP 6.6.1 (our patched build): the doped cell's stress, less the undoped cell's and corrected for the plane waves' cutoff and the forces left on its atoms, over the host's stiffness. This is the strain that would free the cell, to first order, averaged over the dopant's orientations. It includes the free carriers' own effect. The bands below are at the undoped lattice, and the gap's further change is the undoped host's under this strain, in r²SCAN.", "known_error": "Against measured lattices, for 17 dopants in Si, Ge, diamond, GaAs, GaSb and two oxides, the median error in the strain over the dopants' density was 0.25 Å³, or 9%, with every sign right, which passed our check. In those oxides, Nb's in SrTiO₃ was 1% too large, and Sn's in In₂O₃ 37% too small. It has no layered host. ", "mean_linear_strain_percent": 0.974, "by_axis_percent": {"along a": 0.808, "along b": 1.394, "normal to a and b": 0.721}, "linear_strain_over_the_dopants'_density_ang3": 3.07, "gap's_further_change_eV": -0.229}, "bands": {"method": "Each method is a self-consistent run in VASP 6.6.1 (our patched build) on the structure above, with a Gaussian smearing of 0.08 eV and no spin–orbit coupling. Our own script unfolds its orbitals by projecting them on the host's Bloch states. A doped cell's band edge is where most of the weight of the host's edge state has gone, so the dopant's own states may lie in the gap beyond it. Where the dopant splits degenerate states, an edge or valley is the mean of those that fold onto one k-point of the cell. Changes are from the same cell with no dopant, and an edge's own shift is against the mean potential at the cores of the host's atoms beyond the dopant's neighbours. A share on an atom is that of the weight within all the atoms' spheres. Carriers count as free where over half of their orbital (or 35%, if that gives a whole number of them) lies on the host's few states nearest the edge, or nearly all on its nearest dozen, and the edge itself holds some. Two filled orbitals that share one such state evenly count as one. The plane waves reach 430 eV, with the PAW files Ga_d_GW, Nb_sv and O_GW. The undoped host's Fermi surface for that many carriers comes from fine k-meshes of its primitive cell, in the same method, at 0 K, and gives the rigid bands' values. The unfolded band's shift and slope at one pair of k-points then give the values with the dopant, and those with the same carriers in a uniform background in its place. Those points lie away from the array's Bragg planes, on HSE06's surface for the nearest of 0.5, 1, 2 or 3 carriers in the cell. An ordered array also slows an orbital just by mixing in the host's states that it folds nearby, as a random alloy wouldn't. So the slope is divided by that which the same mixture of up to 14 of the nearest would have in the rigid bands. The Fermi level and the edges keep the array's repulsion between those states, except among nearly level ones, whose mean is taken. The optical mass is ne²/ε₀ωp², with ωp unscreened, so a measured plasma edge lies lower by about √ε∞. It has no enhancement by phonons. None of these functionals has the carriers' dynamical screening, which narrows a real doped crystal's gap, and only the hybrid has part of their exchange. The absorption edge is the lowest vertical transition that the carriers don't block, whether or not it's allowed, with no excitons or band tails. The band that holds no carriers is taken to shift as its edge does. The array folds host states near the conduction edge onto each other, and the dopant's self-consistent potential mixes them. The scattering potential is the root-mean-square matrix element between those that first become nearly level, about 1.74 eV from the edge and 0.87 Å⁻¹ apart, times the cell's volume. Where a second band is nearly level at the same wavevector, the mean includes the element with it too, which may be zero by symmetry. In the Born approximation the rate of scattering between them goes as its square. It isn't a mobility, and says nothing of scattering between other states. It's left out where the dopant mixes them strongly with further levels. Levels are from the doped cell's valence edge, and their ranges are over the k-points that were run. The dopant's own are the states with over a quarter of their weight on it, within the energies that were looked at.", "known_error": "The masses missed our check against measured plasma energies: for 10 pairs of host and dopant, HSE06's median error was 32%, and the meta-GGAs' 19 to 34%. In HSE06, Mo in In₂O₃ got no mass, and counts as a miss. P in Ge was within 1%, Sn in In₂O₃ about 10% too light, C in GaAs 45% too heavy, and Nb in SrTiO₃ 65% too light. Two labs' masses for Al in ZnO themselves differ by a factor of 1.8. The rise of the absorption edge, or of the Fermi level over the valence edge, missed our check: for 10 donors in oxides and GaN, HSE06's was always above the measured one, by a median of 0.24 eV, or 82%, and the meta-GGAs' by 0.23 to 0.29 eV. It had the right order in 39 of the 41 pairs of one lab's samples that differ by over 0.05 eV. The gap's narrowing by carriers missed our check: for Si in β-Ga₂O₃ and Zn in GaAs, HSE06 gave only about 12% of that inferred from measurements, and the meta-GGAs about 5%. Which of a dopant's carriers are bound, and its own levels, weren't checked against measurements, and one dopant in a cell can't be a mixture of charge states. Mo on 6.25% of In₂O₃'s In sites has no free electrons here in HSE06, though measured Mo-doped films have 2 to 5×10²⁰ cm⁻³. In our tests on F in ZnO and Al in Si, a cutoff of 620 eV with finer grids moved the meta-GGAs' change of gap, Fermi level and mass by at most 1%. For Al in 54 atoms of Si, a finer k-mesh moved HSE06's by 3%, 1% and under 1%. The array's shape matters. For 147 dopants in two shapes of cell, scaled to one concentration, r²SCAN's change of gap differed by a median of 0.012 eV (28% of it), and for one in ten by over 0.04 eV, or more than its own size. Between two shapes of cell, for 120 donors and acceptors in r²SCAN, the dopant's effect on the Fermi level differed by a median of 0.006 eV (2% of its depth), and for one in ten by over 0.04 eV (9%). Its effect on the mass differed by under 4% of the mass for nine in ten. ", "HSE06, a screened hybrid": {"k_mesh": "3×3×3, through Γ", "spin": "It was started with a moment, and the array's moments are all parallel. An edge's level is the two spins' mean.", "outcome": "It gives no free carriers.", "moment_bohr_magnetons": {"cell": 1.98, "in_the_dopant's_sphere": 1.51, "in_its_neighbours'": 0.03}, "undoped_gap_eV": 4.151, "gap_change_eV": 0.319, "conduction_edge": {"shift_eV": 0.255, "weight_kept_percent": 86, "on_the_dopant_percent": 4.6, "minority_spin_over_majority_eV": -0.014}, "valence_edge": {"shift_eV": -0.064, "weight_kept_percent": 96, "on_the_dopant_percent": 0.2, "minority_spin_over_majority_eV": 0.023}, "gap_between_the_cell's_filled_and_empty_bands_at_the_k_points_run_eV": 0.105, "conduction_band_at_the_level_that_one_electron_for_each_dopant_would_reach": {"slope_over_the_undoped_band's": 0.86, "with_only_the_seven_nearest_put_down_to_the_array": 0.85, "with_the_array's_own_slowing": 0.83, "weight_kept_percent": 72, "on_the_dopant_percent": 14.0, "mostly_in_its_shell": "d", "on_the_replaced_atom_when_undoped_percent": 4.1}, "scattering_potential_for_electrons_eV_ang3": 24.0, "impurity_bands_in_the_gap": [{"spin": "majority", "mean_eV": 3.82, "range_eV": [3.66, 3.9], "filled_percent": 100, "on_the_dopant_percent": 82, "on_its_neighbours_percent": 9, "can_hold_electrons": 1}, {"spin": "majority", "mean_eV": 4.3, "range_eV": [4.18, 4.36], "filled_percent": 98, "on_the_dopant_percent": 80, "on_its_neighbours_percent": 11, "can_hold_electrons": 1}], "dopant's_own_levels": [{"shell": "d", "lies": "in the gap", "spin": "majority", "mean_eV": 3.82, "range_eV": [3.66, 3.89], "filled_percent": 100, "on_the_dopant_percent": 82}, {"shell": "d", "lies": "in the gap", "spin": "majority", "mean_eV": 4.3, "range_eV": [4.18, 4.36], "filled_percent": 98, "on_the_dopant_percent": 80}, {"shell": "d", "lies": "in the conduction band", "spin": "majority", "mean_eV": 6.38, "range_eV": [6.33, 6.46], "filled_percent": 0, "on_the_dopant_percent": 76}, {"shell": "d", "lies": "in the conduction band", "spin": "minority", "mean_eV": 7.4, "range_eV": [6.97, 8.0], "filled_percent": 0, "on_the_dopant_percent": 63}], "energies_looked_at_eV": [-1.2, 8.0], "notes": ["The cell's own gap is narrower than that between these edges, since other states lie between them."]}, "r²SCAN, a meta-GGA": {"k_mesh": "6×6×6, shifted off Γ", "spin": "It was started with a moment, and the array's moments are all parallel. An edge's level is the two spins' mean.", "outcome": "States that aren't host-like lie at the Fermi level and pin it, so each dopant gives about 0.18 free electrons to the host's conduction band, or 5.7×10²⁰ cm⁻³. That is our estimate of what the band holds once it has one Fermi level with those states, whose own levels are held fixed. The run's coarse k-mesh counts 0.17. It's more sensitive still to the dopant's bonds, which are r²SCAN's in every method. ", "moment_bohr_magnetons": {"cell": 1.82, "in_the_dopant's_sphere": 1.37, "in_its_neighbours'": 0.04}, "undoped_gap_eV": 2.965, "gap_change_eV": 0.25, "conduction_edge": {"shift_eV": 0.148, "weight_kept_percent": 54, "on_the_dopant_percent": 20.0, "split_in_the_majority_spin_between": [{"shift_eV": 0.066, "weight_percent": 54}, {"shift_eV": 0.358, "weight_percent": 38}], "minority_spin_over_majority_eV": 0.164}, "valence_edge": {"shift_eV": -0.101, "weight_kept_percent": 95, "on_the_dopant_percent": 0.2, "minority_spin_over_majority_eV": 0.014}, "free_electrons": {"with_the_dopant": {"fermi_level_above_the_conduction_edge_eV": 0.781, "fermi_level_above_the_valence_edge_eV": 3.995, "absorption_edge's_rise_eV": 1.024}, "undoped_with_rigid_bands": {"fermi_level_above_the_conduction_edge_eV": 0.791, "absorption_edge's_rise_eV": 0.792, "optical_mass_in_electron_masses": 0.381, "optical_mass_by_axis": {"along a": 0.389, "along b": 0.382, "normal to a and b": 0.373}, "unscreened_plasma_energy_eV": 1.44, "states_at_the_fermi_level_per_eV_cm3": 1.3e+21}, "rigid_bands'_change_with_spin_orbit_coupling": {"fermi_level's_depth_eV": 0.0, "optical_mass_percent": 0}}, "conduction_band_at_the_level_that_0.5_electrons_for_each_dopant_would_reach": {"slope_over_the_undoped_band's": 0.88, "with_only_the_seven_nearest_put_down_to_the_array": 0.87, "with_the_array's_own_slowing": 0.85, "weight_kept_percent": 78, "on_the_dopant_percent": 11.0, "mostly_in_its_shell": "d", "on_the_replaced_atom_when_undoped_percent": 4.1}, "scattering_potential_for_electrons_eV_ang3": 24.0, "dopant's_own_levels": [{"shell": "d", "lies": "in the conduction band", "spin": "majority", "mean_eV": 3.4, "range_eV": [3.21, 3.52], "filled_percent": 100, "on_the_dopant_percent": 81}, {"shell": "d", "lies": "in the conduction band", "spin": "majority", "mean_eV": 3.96, "range_eV": [3.78, 4.03], "filled_percent": 82, "on_the_dopant_percent": 78}, {"shell": "d", "lies": "in the conduction band", "spin": "majority", "mean_eV": 4.67, "range_eV": [4.56, 4.73], "filled_percent": 0, "on_the_dopant_percent": 78}, {"shell": "d", "lies": "in the conduction band", "spin": "majority", "mean_eV": 4.72, "range_eV": [4.68, 4.8], "filled_percent": 0, "on_the_dopant_percent": 74}, {"shell": "d", "lies": "in the conduction band", "spin": "minority", "mean_eV": 5.79, "range_eV": [5.34, 6.29], "filled_percent": 0, "on_the_dopant_percent": 66}], "energies_looked_at_eV": [-1.1, 6.7], "notes": ["The sampled k-points lie too far beyond this Fermi surface to give a mass with the dopant."]}, "TASK, a meta-GGA made for band gaps": {"k_mesh": "6×6×6, shifted off Γ", "spin": "It was started with a moment, and the array's moments are all parallel. An edge's level is the two spins' mean.", "outcome": "States that aren't host-like lie at the Fermi level and pin it, so each dopant gives about 0.03 free electrons to the host's conduction band, or 9.5×10¹⁹ cm⁻³. That is our estimate of what the band holds once it has one Fermi level with those states, whose own levels are held fixed. The run's coarse k-mesh counts 0.05. It's more sensitive still to the dopant's bonds, which are r²SCAN's in every method. ", "moment_bohr_magnetons": {"cell": 1.96, "in_the_dopant's_sphere": 1.56, "in_its_neighbours'": -0.07}, "undoped_gap_eV": 4.06, "gap_change_eV": 0.32, "conduction_edge": {"shift_eV": 0.236, "weight_kept_percent": 85, "on_the_dopant_percent": 5.0, "split_in_the_majority_spin_between": [{"shift_eV": -0.319, "weight_percent": 8}, {"shift_eV": 0.21, "weight_percent": 84}], "minority_spin_over_majority_eV": 0.053}, "valence_edge": {"shift_eV": -0.083, "weight_kept_percent": 96, "on_the_dopant_percent": 0.2, "minority_spin_over_majority_eV": 0.005}, "free_electrons": {"with_the_dopant": {"fermi_level_above_the_valence_edge_eV": 4.606, "absorption_edge's_rise_eV": 0.544}, "undoped_with_rigid_bands": {"fermi_level_above_the_conduction_edge_eV": 0.245, "absorption_edge's_rise_eV": 0.245, "optical_mass_in_electron_masses": 0.328, "optical_mass_by_axis": {"along a": 0.337, "along b": 0.327, "normal to a and b": 0.319}, "unscreened_plasma_energy_eV": 0.633, "states_at_the_fermi_level_per_eV_cm3": 6.1e+20}}, "conduction_band_at_the_level_that_one_electron_for_each_dopant_would_reach": {"slope_over_the_undoped_band's": 0.95, "with_only_the_seven_nearest_put_down_to_the_array": 0.94, "with_the_array's_own_slowing": 0.91, "weight_kept_percent": 90, "on_the_dopant_percent": 3.1, "mostly_in_its_shell": "d", "on_the_replaced_atom_when_undoped_percent": 4.1}, "scattering_potential_for_electrons_eV_ang3": 29.0, "impurity_bands_in_the_gap": [{"spin": "majority", "mean_eV": 3.97, "range_eV": [3.82, 4.07], "filled_percent": 100, "on_the_dopant_percent": 82, "on_its_neighbours_percent": 9, "can_hold_electrons": 1}], "dopant's_own_levels": [{"shell": "d", "lies": "in the gap", "spin": "majority", "mean_eV": 3.97, "range_eV": [3.84, 4.07], "filled_percent": 100, "on_the_dopant_percent": 82}, {"shell": "d", "lies": "in the conduction band", "spin": "majority", "mean_eV": 4.52, "range_eV": [4.42, 4.58], "filled_percent": 95, "on_the_dopant_percent": 80}, {"shell": "d", "lies": "in the conduction band", "spin": "majority", "mean_eV": 5.21, "range_eV": [5.12, 5.35], "filled_percent": 0, "on_the_dopant_percent": 81}, {"shell": "d", "lies": "in the conduction band", "spin": "minority", "mean_eV": 7.0, "range_eV": [6.42, 7.48], "filled_percent": 0, "on_the_dopant_percent": 66}], "energies_looked_at_eV": [-1.2, 7.9], "notes": ["The sampled k-points lie too far beyond this Fermi surface to give a mass with the dopant."]}, "LAK, a meta-GGA made for gaps and bonding": {"k_mesh": "6×6×6, shifted off Γ", "spin": "It was started with a moment, and the array's moments are all parallel. An edge's level is the two spins' mean.", "outcome": "States that aren't host-like lie at the Fermi level and pin it, so each dopant gives about 0.09 free electrons to the host's conduction band, or 2.9×10²⁰ cm⁻³. That is our estimate of what the band holds once it has one Fermi level with those states, whose own levels are held fixed. The run's coarse k-mesh counts 0.10. It's more sensitive still to the dopant's bonds, which are r²SCAN's in every method. ", "moment_bohr_magnetons": {"cell": 1.9, "in_the_dopant's_sphere": 1.46, "in_its_neighbours'": 0.05}, "undoped_gap_eV": 3.246, "gap_change_eV": 0.361, "conduction_edge": {"shift_eV": 0.275, "weight_kept_percent": 69, "on_the_dopant_percent": 13.0, "split_in_the_majority_spin_between": [{"shift_eV": -0.043, "weight_percent": 23}, {"shift_eV": 0.293, "weight_percent": 69}], "minority_spin_over_majority_eV": -0.038}, "valence_edge": {"shift_eV": -0.087, "weight_kept_percent": 96, "on_the_dopant_percent": 0.2, "minority_spin_over_majority_eV": 0.016}, "free_electrons": {"with_the_dopant": {"fermi_level_above_the_conduction_edge_eV": 0.472, "fermi_level_above_the_valence_edge_eV": 4.08, "absorption_edge's_rise_eV": 0.826}, "undoped_with_rigid_bands": {"fermi_level_above_the_conduction_edge_eV": 0.517, "absorption_edge's_rise_eV": 0.517, "optical_mass_in_electron_masses": 0.345, "optical_mass_by_axis": {"along a": 0.35, "along b": 0.347, "normal to a and b": 0.338}, "unscreened_plasma_energy_eV": 1.07, "states_at_the_fermi_level_per_eV_cm3": 9.3e+20}}, "conduction_band_at_the_level_that_one_electron_for_each_dopant_would_reach": {"slope_over_the_undoped_band's": 0.93, "with_only_the_seven_nearest_put_down_to_the_array": 0.92, "with_the_array's_own_slowing": 0.89, "weight_kept_percent": 87, "on_the_dopant_percent": 5.3, "mostly_in_its_shell": "d", "on_the_replaced_atom_when_undoped_percent": 4.0}, "scattering_potential_for_electrons_eV_ang3": 24.0, "impurity_bands_in_the_gap": [{"spin": "majority", "mean_eV": 3.46, "range_eV": [3.29, 3.56], "filled_percent": 100, "on_the_dopant_percent": 82, "on_its_neighbours_percent": 9, "can_hold_electrons": 1}], "dopant's_own_levels": [{"shell": "d", "lies": "in the gap", "spin": "majority", "mean_eV": 3.46, "range_eV": [3.32, 3.56], "filled_percent": 100, "on_the_dopant_percent": 82}, {"shell": "d", "lies": "in the conduction band", "spin": "majority", "mean_eV": 4.02, "range_eV": [3.93, 4.08], "filled_percent": 90, "on_the_dopant_percent": 80}, {"shell": "d", "lies": "in the conduction band", "spin": "majority", "mean_eV": 4.95, "range_eV": [4.83, 5.06], "filled_percent": 0, "on_the_dopant_percent": 78}, {"shell": "d", "lies": "in the conduction band", "spin": "minority", "mean_eV": 6.17, "range_eV": [5.57, 6.71], "filled_percent": 0, "on_the_dopant_percent": 66}], "energies_looked_at_eV": [-1.2, 7.1], "notes": ["The sampled k-points lie too far beyond this Fermi surface to give a mass with the dopant."]}}, "run_times": ["PBEsol relaxation of a doped cell in VASP, 24 runs (30 to 60 atoms): 117 to 1,281 s each on 8 vCPUs (AMD EPYC, Intel Xeon).", "r²SCAN relaxation of a doped cell in VASP, 17 runs (30 to 60 atoms): 662 to 3,476 s each on 32 vCPUs (AMD EPYC, Intel Xeon).", "r²SCAN stress of the doped cell in VASP, 2 runs (30 atoms): 943 to 1,436 s each on 32 vCPUs (AMD EPYC, Intel Xeon).", "r²SCAN stress of the undoped cell in VASP (30 atoms): 1,010 s on 16 vCPUs (AMD EPYC).", "r²SCAN bands of the doped cell in VASP (30 atoms): 950 s on 32 vCPUs (AMD EPYC).", "r²SCAN bands of the undoped cell in VASP (30 atoms): 691 s on 16 vCPUs (AMD EPYC).", "TASK bands of the doped cell in VASP (30 atoms): 1,285 s on 32 vCPUs (AMD EPYC).", "TASK bands of the undoped cell in VASP (30 atoms): 1,101 s on 16 vCPUs (AMD EPYC).", "LAK bands of the doped cell in VASP (30 atoms): 857 s on 32 vCPUs (AMD EPYC).", "LAK bands of the undoped cell in VASP (30 atoms): 1,104 s on 16 vCPUs (AMD EPYC).", "HSE06 bands of the doped cell in VASP (30 atoms): 5,187 s on 32 vCPUs (AMD EPYC).", "HSE06 bands of the undoped cell in VASP (30 atoms): 2,550 s on 32 vCPUs (AMD EPYC)."]}